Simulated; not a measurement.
{"property": "adsorption energy", "adsorbate": "InCl3", "adsorbate_name": "indium trichloride", "adsorbate_formula": "Cl3In", "surface": "bare bixbyite In₂O₃(111)", "series": ["Adsorption of compounds of In on bare bixbyite In₂O₃(111), changing the ligands", "Adsorption of the compounds MCl3 on bare bixbyite In₂O₃(111), changing the central atom M", "Adsorption of InCl3 on bare oxides, changing the oxide", "Adsorption of InCl3 on bixbyite In₂O₃(111), changing how the surface is ended"], "definition": "The energy of the slab with one adsorbate, less those of the relaxed clean slab and the free adsorbate, so that a negative one means binding. It has no zero-point, thermal or spin–orbit term.", "method": "Plane-wave PAW DFT, with a dipole correction and Gaussian smearing of 0.01 eV, extrapolated to none. r²SCAN+rVV10 relaxed the slabs at a cutoff of 570 eV with the Γ point. rev-vdW-DF2, RPBE-D3, HSE06-D3 and ωB97M-V are self-consistent single points on those structures, at 510 eV (570 for ωB97M-V). D3 is the dftd3 library's, with zero damping for RPBE and Becke–Johnson damping for HSE06. The free adsorbate is in a box, at Γ. The DFT code's cutoffs are the middle of a smooth edge, and its single points have its search for lower electronic states. The slab's runs have no spin, and that with the adsorbate was tested for a magnetic state.", "slab": "The slab was cut from the bulk crystal, with 3 trilayers, of which the lowest is held. Its back is bare and relaxed. Its cell has 72 O and 48 In, and one adsorbate on one side, which is 0.56 per nm².", "search": "The learned potential PET-MAD with D3 and another learned potential proposed poses from 208 starts and 48 further moves. DFT took a few steps in 10 trials, and went on to relax 4. The search was for the whole molecule, and didn't look for its reactions, whose products may lie much lower. Starts were put in contact, so a barrier may lie between the gas and a structure here.", "known_errors": "Against 25 measured energies of small molecules on bare MgO, TiO₂ and ZnO, r²SCAN+rVV10 passed our check. It missed them by 0.12 eV on average (20% of their mean), always binding too strongly, and changes between like cases by 0.08 eV (23%). The other methods' errors in the energies were 9% in rev-vdW-DF2, 17% in RPBE-D3, 24% in HSE06-D3 and 19% in ωB97M-V. None of those adsorbates had Cl or In, so this case counts as unchecked. In 76 adsorptions of molecules on silicon and, less often, its oxide and nitride, mostly weak ones, the mean differences from our values corrected to CCSD(T) were 8% (0.05 eV) for r²SCAN+rVV10, 10% for rev-vdW-DF2, 12% for ωB97M-V, 15% for RPBE-D3 and 17% for HSE06-D3. In 70 random cases, two searches that were at least as thorough as this one differed by over 0.05 eV in five (by up to 1.2 eV, or about 50%), and in a sixth only one of them found a minimum with the molecule whole. So a lower structure is missed in a few per cent or more. In 25 cases, 1.3 to 2 times the area moved the energy by 0.02 eV on average (1%), and 0.19 at most. In 27 cases on nine crystalline faces, a slab half as thick again moved it by 0.01 eV on average (1%) and 0.08 at most, but on rutile TiO₂(110) the thickness moved it by up to 0.3 eV (12%).", "notes": ["The energies count from a single molecule, but its vapour can be largely dimers or larger clusters, from which it would bind less strongly."], "adsorption_energy_eV": {"r²SCAN+rVV10": -2.79, "rev-vdW-DF2": -2.31, "RPBE-D3": -2.15, "HSE06-D3": -2.88, "ωB97M-V": -2.84}, "agreement": "The 5 functionals agree on the sign. They span 0.73 eV, or 26% of r²SCAN+rVV10's value.", "log10_of_the_desorption_rate_per_s": {"about": "Only an estimate, which takes the binding energy for the barrier. Its prefactor of 1e16 per second is assumed, and could be off by two or three powers of ten. Each 0.1 eV of error in the energy is about another, and r²SCAN+rVV10 mostly binds too strongly, so the true rate is probably higher, and may lie outside the range. A reaction may come first.", "150 °C": {"r²SCAN+rVV10": -17, "range_over_the_functionals": [-18, -10]}, "300 °C": {"r²SCAN+rVV10": -9, "range_over_the_functionals": [-9, -3]}}, "in_r²SCAN+rVV10": {"geometry": {"about": "A bond here is a distance within 0.4 Å of the sum of two covalent radii, or 0.3 Å with H.", "binding": "Its In is bonded to 1 O of the surface; 1 of its Cl is bonded to 1 In of the surface.", "bonds_to_the_surface": {"adsorbate In (which had bonds to 3 Cl) to surface O (which had bonds to 3 In)": {"ang": [2.07], "bond_index_ICOBI": [0.54]}, "adsorbate Cl (which had bonds to 1 In) to surface In (which had bonds to 5 O)": {"ang": [2.75], "bond_index_ICOBI": [0.3]}}, "height_of_its_lowest_Cl_over_the_outermost_O_ang": 1.1, "its_most_changed_bonds_free_and_adsorbed_ang": {"In–Cl": [[2.298, 2.554], [2.298, 2.318], [2.298, 2.312]]}, "angles_free_and_adsorbed_deg": {"at its bonded In": [[120.0, 120.0, 120.0], [106.0, 108.1, 124.7]]}, "largest_move_in_the_slab_but_for_H_ang": {"In": 0.12}, "shortest_distance_to_its_periodic_images_ang": 10.95}, "parts_of_the_energy_eV": {"straining_the_slab": 0.43, "straining_the_adsorbate": 0.7, "joining_the_two_in_those_shapes": -3.92}, "rVV10's_term_within_the_whole_eV": -0.4, "bader_charges_e": {"net_on_the_adsorbate's_atoms": -0.11, "at_its_closest_bonds_before_and_after": {"adsorbate In (which had bonds to 3 Cl)": [1.62, 1.71], "surface O (which had bonds to 3 In)": [-1.24, -1.29], "adsorbate Cl (which had bonds to 1 In)": [-0.54, -0.67], "surface In (which had bonds to 5 O)": [1.89, 1.92]}}, "dipole_of_the_free_adsorbate_debye": 0.0, "shift_of_the_vacuum_level_on_adsorption_eV": 0.57, "vibrations": {"about": "Harmonic and unscaled. The slab is fixed but for atoms bonded to the adsorbate (unless 6.5 or more times as heavy as their partner), so some modes are partly the slab's. The zero-point change is with all of it fixed. The adsorbed list has only modes with over 12% of their kinetic energy on the adsorbate, so it may lack the In–O stretching against the surface, in which mostly the slab's lighter atom moves. Modes against the surface are rough, and those under 100 cm⁻¹ aren't listed.", "free_per_cm": [392, 392, 344], "adsorbed_per_cm": [384, 346, 232, 193, 164, 155, 112], "change_of_zero_point_energy_on_adsorption_eV": 0.02}, "other_relaxed_structures": [{"binding": "Its In is bonded to 1 O of the surface; 2 of its Cl are each bonded to 1 In of the surface.", "closest_bonds": ["adsorbate In (which had bonds to 3 Cl) to surface O (which had bonds to 3 In), 2.07 Å", "adsorbate Cl (which had bonds to 1 In) to surface In (which had bonds to 5 O), 2.71 Å"], "energy_from_the_same_zero_eV": -2.77}, {"binding": "Its In is bonded to 2 O of the surface; 2 of its Cl are each bonded to 1 In of the surface.", "closest_bonds": ["adsorbate In (which had bonds to 3 Cl) to surface O (which had bonds to 3 In), 2.20 Å", "adsorbate Cl (which had bonds to 1 In) to surface In (which had bonds to 5 O), 2.59 Å"], "energy_from_the_same_zero_eV": -2.68}], "structure": {"about": "In Å, from the slab's nearest atom, with z along the outward normal.", "cell_ang": [[14.324, 0.0, 0.0], [-7.162, 12.405, 0.0], [0.0, 0.0, 29.0]], "adsorbate": ["In -0.64 -0.24 1.95", "Cl -3.01 -0.02 1.03", "Cl -0.36 -2.41 2.71", "Cl -0.27 1.66 3.22"], "nearest_atoms_of_the_slab": ["O 0.00 0.00 0.00", "In -1.64 1.18 -1.02", "O -1.86 -0.72 -1.95", "In -3.33 -2.26 -1.36", "O -3.57 1.71 -1.76", "O -5.08 -1.14 -1.51", "In -5.52 1.07 -1.18", "O -1.61 -3.17 -0.62", "In -0.06 -1.88 -1.28", "O 1.49 -3.10 -0.49", "O -1.71 3.24 -0.46"]}}, "orbital_levels_from_the_vacuum_eV": {"about": "A thin slab's edges differ from a thick crystal's, and may be those of either face. An empty level within 1.2 eV of the vacuum is left out.", "r²SCAN+rVV10": {"clean_slab_over_the_whole_zone": {"highest_filled": -6.5, "lowest_empty": -5.09}, "free_adsorbate": {"highest_filled": -8.33, "lowest_empty": -3.54}, "with_the_adsorbate_on_the_mesh": {"highest_filled": -7.09, "lowest_empty": -5.64, "shares_of_those_on_the_adsorbate": [0.0, 0.01]}}, "HSE06": {"clean_slab_over_the_whole_zone": {"highest_filled": -7.18, "lowest_empty": -4.79}, "free_adsorbate": {"highest_filled": -9.03, "lowest_empty": -3.3}, "with_the_adsorbate_on_the_mesh": {"highest_filled": -7.8, "lowest_empty": -5.37, "shares_of_those_on_the_adsorbate": [0.0, 0.01]}}}, "runs_below": "They are those on the slab with its adsorbate, and any that ran out of memory. The references' had like inputs, and are left out with their warnings. The first steps were stopped after six on purpose, which the DFT code can call a failure.", "run_times": ["relaxations with a learned potential, and not DFT (124 atoms): 22 s on one shared H100.", "search for poses with the learned potential PET-MAD-S 1.6.0 and D3 (124 atoms): 783 s on 16 vCPUs (Intel Xeon).", "r²SCAN+rVV10 first steps from several poses in the DFT code, 3 runs (124 atoms): 366 to 469 s each on 8 vCPUs (AMD EPYC, Intel Xeon).", "r²SCAN+rVV10 relaxation (124 atoms): 109 s on 8 vCPUs (Intel Xeon).", "r²SCAN+rVV10 forces at displaced structures, for vibrations, in the DFT code (124 atoms): 1,441 s on 8 vCPUs (AMD EPYC).", "r²SCAN+rVV10 single point, 3 runs (124 atoms): 111 to 352 s each on 16 vCPUs (Intel Xeon).", "rev-vdW-DF2 and RPBE single points (124 atoms): 81 s on 8 vCPUs (Intel Xeon).", "HSE06 single point (124 atoms): 1,655 s on 8 vCPUs (Intel Xeon).", "run in the DFT code that needed more memory: 672 s on 8 vCPUs (AMD EPYC).", "ωB97M-V single point (124 atoms): 1,589 s on 16 vCPUs (Intel Xeon)."]}